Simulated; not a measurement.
{"title": "Ligand's removal by a reducing agent's fragment, on bare Co(0001): first SiF₄ dissociates at its bond to F; and in this step the two parts join again and leave", "sort": "ligand's removal by a reducing agent's fragment", "process": "Steps of this sort occur in the reducing step of a metal's deposition. These molecules and this surface are one of many combinations that were calculated for comparison, and need not be a working process.", "equation": "F* + SiF₃* → SiF₄", "notation": "A star marks what is bound to the surface.", "surface": "bare Co(0001), carrying the product of SiF₄ → SiF₃* + F*. Its Si atom is bonded to one Co of the face's own", "molecules": ["SiF₄, silicon tetrafluoride"], "series": [{"series": "on several surfaces: first SiF₄ dissociates at its bond to F; and in this step the two parts join again and leave", "what_changes": "the surface", "here": "bare Co(0001)"}, {"series": "on bare Co(0001): first a precursor of Si dissociates at its bond to F; and in this step the two parts join again and leave", "what_changes": "the rest of the precursor", "here": "SiF₄"}], "method": {"slab": "The slab was cut from the bulk crystal, with 4 atomic layers. The lowest 2 are held at the bulk's places. The cell has r²SCAN+rVV10's own lattice constants. For this record DFT relaxed all but the 32 held atoms of the slab's 69 (Co₆₄SiF₄), in a periodic cell of 9.85 by 9.85 Å at 120° (0.84 nm²) that is 22.5 Å high.", "dft": "Plane-wave PAW DFT in our DFT code, with a cutoff of 570 eV (around which the plane waves fade out), a 3×3 mesh of k-points shifted from Γ by 0.5 and 0.5 of a step, Gaussian smearing of 0.2 eV and a dipole correction. Each gas is one molecule in a box, at the same cutoff. Structures were converged on r²SCAN+rVV10's own forces, to 0.03 eV/Å unless a doubt says otherwise, by our optimiser, in which a learned potential only chooses the next point. Each energy is then a single point with a search for lower electronic states, magnetic ones included. That search keeps the metal's magnetic order.", "search": "Paths were searched with the potential PET-MAD (PET-MAD-S 1.6, learned from r²SCAN without spin), with D3(BJ) added. From 1 choice of reacting atoms it relaxed 191 poses with the bonds half made, tried to climb from 3 of them to saddles, and drove the bonds from 20 other starts, and found 23 paths, repeats included. A second learned potential made 118 further searches for saddles. 5 of the lowest paths were then tried in DFT. The record gives one that runs downhill from the gas if there is one, and otherwise the lowest, preferring those without side reactions. Each saddle has a negative curvature in DFT, and was followed down on both sides. A lower path, or another reaction altogether, may exist.", "zero_point_terms": "They are harmonic, from the vibrations of 10 atoms at and around the reacting bonds, with all the others held. Each is for r²SCAN+rVV10's own states, and needn't suit a method whose value is between others."}, "known_errors": ["This sort of step hasn't been checked against measurements. Where 17 of our saddles' energies from the gas were set against experiments, mostly for small molecules on silicon and metals, r²SCAN+rVV10 was off by 0.38 eV on average (70% of their mean size), and too low in 16. On the same structures the error was 0.30 eV (55%) in rev-vdW-DF2, 0.28 eV (51%) in RPBE.", "In 97 random steps of this kind, searched with one potential, a second search with twice the tries found a path more than 0.1 eV lower, or one with no barrier, in 16, where barriers averaged 0.9 eV. Three slower ones hadn't ended, and neither search can find a mechanism that wasn't among its routes.", "On our structures, mostly of non-metals, VASP's single points repeated 133 of r²SCAN+rVV10's barriers to 0.008 eV on average (1% of their mean size), and 159 reaction energies to 0.012 eV (1%). A finer k-mesh moved such values by under 0.01 eV on average (under 1%), and by 0.17 eV at most.", "Energies are electronic ones, extrapolated to no smearing, with no zero-point, thermal or entropy terms and no spin–orbit coupling. They hold for this slab and coverage, and the slab's size wasn't varied for this case."], "doubts": ["Some of these results are doubtful; see the notes after them."], "reacting_bonds": {"site_and_mechanism": "from neighbouring sites", "bonds_to_form": ["Si65–F67"], "bonds_free_to_break_or_stay": ["Si65–Co60", "F67–Co52", "F67–Co53", "F67–Co56"]}, "outcome": "One saddle was found on the path.", "values": [{"quantity": "barrier", "definition": "The energy of the saddle less that of the surface before the step.", "eV": {"r²SCAN+rVV10": 0.72, "rev-vdW-DF2": 0.57, "RPBE": 0.55}, "agreement": "The slab's 2 methods with dispersion span 0.15 eV, or 21% of r²SCAN+rVV10's value.", "zero_point_term_to_add_eV": {"r²SCAN+rVV10": 0.0}}, {"quantity": "reverse barrier", "definition": "The energy of the saddle less that of the path's end.", "eV": {"r²SCAN+rVV10": 0.01, "rev-vdW-DF2": 0.03, "RPBE": 0.05}, "agreement": "The slab's 2 methods with dispersion span 0.02 eV.", "zero_point_term_to_add_eV": {"r²SCAN+rVV10": -0.01}}, {"quantity": "reaction energy", "definition": "The energy of the products apart less that of the surface before the step. It's negative where the step releases energy. The surface after was relaxed from this path's end, and may not be in its lowest form.", "eV": {"r²SCAN+rVV10": 0.38, "rev-vdW-DF2": -0.05, "RPBE": -0.86}, "zero_point_term_to_add_eV": {"r²SCAN+rVV10": 0.03}}, {"quantity": "reaction energy before anything leaves", "definition": "The energy of the path's end less that of the surface before the step.", "eV": {"r²SCAN+rVV10": 0.71, "rev-vdW-DF2": 0.54, "RPBE": 0.5}, "zero_point_term_to_add_eV": {"r²SCAN+rVV10": 0.01}}, {"quantity": "desorption energy of what leaves", "definition": "The energy of the products apart less that of the path's end. It includes the surface's relaxation afterwards, and no barrier to it was searched for.", "eV": {"r²SCAN+rVV10": -0.34, "rev-vdW-DF2": -0.59, "RPBE": -1.36}, "zero_point_term_to_add_eV": {"r²SCAN+rVV10": 0.02}}], "rate_constants": {"about": "log₁₀ of rates in s⁻¹ over one saddle at one site, by harmonic transition-state theory. Each takes its method's energies, and r²SCAN+rVV10's quantum vibrations of the atoms that the zero-point terms cover, with those under 50 cm⁻¹ raised to that. The spread is that of the methods with dispersion. It isn't the whole error, since tunnelling, other paths, anharmonic motion and the other atoms' entropy are left out. None is given where a barrier is too low for the theory, or from a molecule that the method binds by under 3kT. They haven't been checked against measurements, and aren't rates of growth or etching.", "tables": [{"of": "From the surface before the step over the saddle.", "rates": [{"celsius": 100, "log10_per_second": {"r²SCAN+rVV10": 2.7, "rev-vdW-DF2": 4.7, "RPBE": 5.0}, "spread_in_decades": 2.0}, {"celsius": 200, "log10_per_second": {"r²SCAN+rVV10": 4.8, "rev-vdW-DF2": 6.4, "RPBE": 6.6}, "spread_in_decades": 1.6}, {"celsius": 300, "log10_per_second": {"r²SCAN+rVV10": 6.1, "rev-vdW-DF2": 7.4, "RPBE": 7.6}, "spread_in_decades": 1.3}, {"celsius": 400, "log10_per_second": {"r²SCAN+rVV10": 7.1, "rev-vdW-DF2": 8.2, "RPBE": 8.4}, "spread_in_decades": 1.1}]}]}, "notes": ["A separate search over sites and conformers found no product of this equation alone that lies more than 0.05 eV below this path's."], "states": {"about": "All of these are r²SCAN+rVV10's, unless a key names another method. An atom's number is its place in the cell, and a bonded neighbour is any atom within about 1.3 times the sum of the covalent radii, which at a saddle can be a mere contact. Energies count from the surface before the step, with any arriving gas far away. An imaginary wavenumber is from DFT's curvature along a direction that the optimiser's model gave, so its size is a lower limit. Atoms' moments are Hirshfeld's. Where a molecule has no bound empty level, its LUMO is a state of its box. A d band's centre is taken from 10 eV below the Fermi level to 5 eV above. The dipole is the whole cell's, and is positive where its positive end is on top.", "in_order": [{"state": "the surface before the step", "is": "a minimum", "energy_eV": 0.0, "lengths_Å": {"Si65–F67": 3.57, "Si65–Co60": 2.23, "F67–Co52": 2.02, "F67–Co53": 2.02, "F67–Co56": 2.03}, "bonded_neighbours_Å": {"Co52": "F67 2.02, 9 Co at 2.42 to 2.56", "Co53": "F67 2.02, 9 Co at 2.41 to 2.58", "Co56": "F67 2.03, 9 Co at 2.41 to 2.58", "Co60": "Si65 2.23, 9 Co at 2.39 to 2.48", "Si65": "F68 1.59, F66 1.59, F69 1.63, Co60 2.23, Co57 2.84", "F67": "Co52 2.02, Co53 2.02, Co56 2.03"}, "bader_charges_e": {"Co52": 0.2, "Co53": 0.21, "Co56": 0.24, "Co60": -0.35, "Si65": 2.48, "F67": -0.71}, "moments_muB": {"cell": 115.05, "Co52": 1.89, "Co53": 1.89, "Co56": 1.93, "Co60": 1.37, "Si65": -0.05, "F67": 0.11}, "work_function_eV": 5.82, "d_band_centres_from_the_fermi_level_eV": {"Co52": -1.82, "Co53": -1.82, "Co56": -1.87, "Co60": -1.75}, "cell's_moment_by_method_muB": {"r²SCAN+rVV10": 115.1, "rev-vdW-DF2": 106.4, "RPBE": 107.5}, "dipole_e_Å": -0.31}, {"state": "the path's start", "is": "a minimum", "energy_eV": 0.0, "lengths_Å": {"Si65–F67": 3.54, "Si65–Co60": 2.23, "F67–Co52": 2.02, "F67–Co53": 2.03, "F67–Co56": 2.03}}, {"state": "the saddle", "is": "a saddle", "energy_eV": 0.72, "lengths_Å": {"Si65–F67": 1.73, "Si65–Co60": 2.7, "F67–Co52": 2.76, "F67–Co53": 2.7, "F67–Co56": 2.15}, "angles_deg": {"Co60–Si65–F67": 116, "Co52–F67–Si65": 135, "Co53–F67–Si65": 112, "Co56–F67–Si65": 77}, "imaginary_wavenumber_per_cm": 30, "bonded_neighbours_Å": {"Co52": "9 Co at 2.38 to 2.50", "Co53": "9 Co at 2.39 to 2.51", "Co56": "F67 2.15, Si65 2.43, 9 Co at 2.44 to 2.51", "Co60": "F66 2.14, 9 Co at 2.43 to 2.49", "Si65": "F68 1.58, F69 1.59, F66 1.68, F67 1.73, Co56 2.43", "F67": "Si65 1.73, Co56 2.15"}, "bader_charges_e": {"Co52": 0.04, "Co53": 0.06, "Co56": -0.05, "Co60": 0.16, "Si65": 2.82, "F67": -0.84}, "moments_muB": {"cell": 114.98, "Co52": 1.84, "Co53": 1.85, "Co56": 1.67, "Co60": 1.8, "Si65": -0.05, "F67": 0.03}, "work_function_eV": 5.84, "dipole_e_Å": -0.32, "other_bonds_since_the_reactants": "Co60–F66 formed"}, {"state": "the path's end", "is": "a minimum", "energy_eV": 0.71, "lengths_Å": {"Si65–F67": 1.69, "Si65–Co60": 2.58, "F67–Co52": 2.98, "F67–Co53": 3.14, "F67–Co56": 2.12}, "bonded_neighbours_Å": {"Co52": "9 Co at 2.37 to 2.48", "Co53": "9 Co at 2.38 to 2.49", "Co56": "F67 2.12, 9 Co at 2.44 to 2.49", "Co60": "F66 2.12, 9 Co at 2.44 to 2.49", "Si65": "F68 1.59, F69 1.59, F67 1.69, F66 1.69", "F67": "Si65 1.69, Co56 2.12"}, "bader_charges_e": {"Co52": 0.02, "Co53": 0.02, "Co56": 0.08, "Co60": 0.08, "Si65": 2.84, "F67": -0.86}, "moments_muB": {"cell": 114.88, "Co52": 1.83, "Co53": 1.83, "Co56": 1.75, "Co60": 1.75, "Si65": -0.06, "F67": 0.01}, "work_function_eV": 5.85, "dipole_e_Å": -0.32, "other_bonds_since_the_reactants": "Co60–F66 formed"}, {"state": "the surface after the step", "is": "a minimum", "bonded_neighbours_Å": {"Co52": "9 Co at 2.39 to 2.46", "Co53": "9 Co at 2.39 to 2.46", "Co56": "9 Co at 2.39 to 2.46", "Co60": "9 Co at 2.39 to 2.46"}, "bader_charges_e": {"Co52": -0.02, "Co53": -0.02, "Co56": -0.02, "Co60": -0.02}, "moments_muB": {"cell": 114.56, "Co52": 1.8, "Co53": 1.8, "Co56": 1.8, "Co60": 1.8}, "work_function_eV": 5.11, "cell's_moment_by_method_muB": {"r²SCAN+rVV10": 114.6, "rev-vdW-DF2": 106.6, "RPBE": 107.5}, "dipole_e_Å": 0.02}, {"state": "the leaving gas", "is": "a molecule of SiF₄", "lengths_Å": {"Si65–F67": 1.56}, "bonded_neighbours_Å": {"Si65": "F66 1.56, F69 1.56, F67 1.56, F68 1.56", "F67": "Si65 1.56"}, "bader_charges_e": {"Si65": 3.4, "F67": -0.85}, "homo_lumo_gap_eV": {"r²SCAN+rVV10": 10.53}}]}, "structures": {"about": "Positions in Å of the reacting groups and the atoms that hold them, with the vacuum along +z. The slab is periodic in its plane, so two bonded atoms may be printed a cell apart. The minima and saddles are r²SCAN+rVV10's.", "the path's start": "Co52 -2.51 7.09 12.05; Co53 -1.24 9.30 12.05; Co56 0.05 7.07 12.06; Co57 1.26 9.27 12.05; Co60 2.47 7.10 11.98; Si65 2.23 7.60 14.14; F66 3.56 7.82 14.98; F67 -1.24 7.83 13.44; F68 1.40 6.54 15.00; F69 1.41 8.98 14.40", "the saddle": "Co52 -2.48 7.10 11.98; Co53 -1.23 9.27 12.00; Co56 0.01 7.09 12.09; Co57 1.23 9.27 11.99; Co60 2.47 7.11 12.06; Si65 0.98 7.37 14.30; F66 2.64 7.07 14.19; F67 -0.72 7.59 14.05; F68 0.74 6.23 15.37; F69 1.15 8.81 14.94", "the path's end": "Co52 -2.48 7.11 11.96; Co53 -1.24 9.27 11.97; Co56 -0.01 7.11 12.08; Co57 1.23 9.26 11.99; Co60 2.47 7.11 12.08; Si65 1.23 7.16 14.34; F66 2.91 7.16 14.15; F67 -0.45 7.15 14.15; F68 1.23 5.83 15.20; F69 1.22 8.50 15.19"}, "notes_on_the_results": {"doubts": ["The products apart lie below the path's end, so the surface or the molecule has rearranged, and the desorption energy is no plain binding energy."]}, "run_times": ["search for the lowest product with the learned potential PET-MAD and D3(BJ), 2 runs (69 atoms): 109 to 397 s each on 16 vCPUs (AMD EPYC).", "first guesses at the step's saddles with the learned potential PET-MAD and D3(BJ), 2 runs (69 atoms): 243 to 285 s each on 16 vCPUs (AMD EPYC, Intel Xeon).", "relaxations with a learned potential, and not DFT, 2 runs (64 to 69 atoms): 6 to 41 s each on one shared H100.", "checks of the proposed structures with the learned potential PET-MAD and D3(BJ), 3 runs (69 atoms): 14 to 217 s each on 8 vCPUs (AMD EPYC).", "r²SCAN+rVV10 relaxation in our DFT code, with the learned potential PET-OMat choosing the steps, 4 runs (64 atoms): 350 to 826 s each on 16 vCPUs (AMD EPYC, Intel Xeon).", "r²SCAN+rVV10 single point in our DFT code, with a search for lower electronic states, 12 runs (64 to 69 atoms): 309 to 747 s each on 16 vCPUs (AMD EPYC, AMD EPYC 9755, Intel Xeon, Intel Xeon 6975P-C).", "r²SCAN+rVV10 relaxation of a molecule in our DFT code, with the learned potential PET-MAD choosing the steps, 2 runs (5 atoms): 48 to 62 s each on 8 vCPUs (Intel Xeon).", "r²SCAN+rVV10 single point of a molecule in our DFT code, with a search for lower electronic states, 2 runs (5 atoms): 42 to 43 s each on 8 vCPUs (Intel Xeon).", "r²SCAN+rVV10 relaxation in our DFT code, with the learned potential PET-MAD choosing the steps, 5 runs (69 atoms): 359 to 2,190 s each on 16 vCPUs (AMD EPYC, Intel Xeon).", "search for the step's paths with the learned potential PET-MAD and D3(BJ) (69 atoms): 2,006 s on 16 vCPUs (AMD EPYC).", "searches for saddles and their ends with a learned potential, and not DFT, 3 runs (69 atoms): 2 to 52 s each on one shared H100.", "turning groups about their bonds, with no energies: 2 s on 4 vCPUs (AMD EPYC).", "r²SCAN+rVV10 search for saddles and their ends in our DFT code, with the learned potential PET-MAD choosing the steps (69 atoms): 8,248 s on 16 vCPUs (Intel Xeon).", "rev-vdW-DF2 single point of a molecule in our DFT code, with a search for lower electronic states (5 atoms): 32 s on 8 vCPUs (Intel Xeon).", "RPBE single point of a molecule in our DFT code, with a search for lower electronic states (5 atoms): 19 s on 8 vCPUs (Intel Xeon).", "rev-vdW-DF2 single point in our DFT code, with a search for lower electronic states (69 atoms): 239 s on 16 vCPUs (Intel Xeon 6975P-C).", "RPBE single point in our DFT code, with a search for lower electronic states (69 atoms): 313 s on 16 vCPUs (AMD EPYC 9755).", "rev-vdW-DF2 single points on 3 structures in our DFT code, with a search for lower electronic states (69 atoms): 1,053 s on 16 vCPUs (Intel Xeon).", "RPBE single points on 3 structures in our DFT code, with a search for lower electronic states (69 atoms): 439 s on 16 vCPUs (AMD EPYC).", "r²SCAN+rVV10 force constants by finite differences in our DFT code, 4 runs (64 to 69 atoms): 1,300 to 5,449 s each on 16 vCPUs (AMD EPYC, Intel Xeon).", "r²SCAN+rVV10 force constants by finite differences in our DFT code (5 atoms): 83 s on 8 vCPUs (AMD EPYC)."]}